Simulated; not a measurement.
{"formula": "FeTe2", "space_group": "Pnnm", "property": "relaxed structure and ground state", "method": {"name": "r²SCAN+D3", "program": "dft", "in_general": "The crystal is relaxed with density functional theory in a plane-wave PAW code, using r²SCAN+D3, with spin. That is r²SCAN, a meta-GGA functional, with the D3(BJ) correction for dispersion forces. DFT starts from a learned potential's guess (PET-MAD or PET-OMat) where that lies near the starting structure, and from the starting structure too where the guess goes far. A few collinear magnetic orders are tried wherever a moment survives, and the relaxation keeps the starting symmetry unless such an order lowers it. All this is at 0 K, for perfectly ordered crystals, without zero-point energy, spin–orbit coupling or a Hubbard U. D3 adds an attraction between pairs of atoms, whose strength goes by their elements and their numbers of neighbours. It is used with Becke–Johnson damping and without its three-body term. D4 has one, but its pair terms differ too, since they depend on charges and have other fitted numbers. In the binding between layers, chains or molecules, that difference outweighed the triples in about half of 38 crystals that we compared. For some elements the pairs' strength can change abruptly with the number of neighbours, which put steps of up to 75 meV per atom in the energies of their measured crystals as we scaled the cells. Such steps turned up with Cr, Mn, Fe, Co, Ni, Ge, Mo, Tc, Ru, Pd, In, Sn, W, Re, Tl and Pb, though seldom with some of them.", "caveats": ["Spin–orbit coupling, which is left out, may narrow or close this gap. In our tests on 257 tellurides, pooled over methods from PBE and r²SCAN to hybrids and G₀W₀, it took 0.2 eV off the gap in the median, and up to 0.6."]}, "notes": ["The dispersion term of r²SCAN+D3 can change abruptly with an atom's number of neighbours. As we scaled measured crystals' cells, this put steps of up to 43 meV per atom in the energies of some with Fe. We didn't check this crystal or its elements' references for such a step. One could make its cell and energy wrong."], "values": {"volume_Å3_per_atom": 20.81, "density_g_per_cm3": 8.27, "formation_energy_eV_per_atom": -0.113, "band_gap_eV": 0.42, "least_direct_gap_eV": 0.9, "magnetic_order": "none"}, "structure": {"cell": {"a": 5.214, "b": 6.209, "c": 3.856}, "sites": [["Fe", "2a", 0, 0, 0], ["Te", "4g", 0.2241, 0.3627, 0]], "relaxed_in": "r²SCAN+D3", "starting_structure": "a calculated one from the Materials Project", "before_relaxation": {"space_group": "Pnnm", "cell": {"a": 5.244, "b": 6.243, "c": 3.874}, "sites": [["Fe", "2a", 0, 0, 0], ["Te", "4g", 0.2243, 0.3628, 0]]}}, "notes_on_the_results": {"notes": ["Relaxed FeTe₂: space group Pnnm, 6 atoms in the primitive cell, 20.81 Å³ per atom, 8.27 g/cm³", "Neighbours: Fe has 6 Te (2 at 2.54 and 4 at 2.55 Å) [FeTe₆ octahedron, angles 82 to 98°]. Te has 3 Fe (1 at 2.54 and 2 at 2.55 Å) and 1 Te at 2.89 Å. The shortest Fe–Fe distance is 3.86 Å.", "Formation energy: −0.113 eV per atom, from ferromagnetic bcc Fe (space group Im-3m) and trigonal Te (space group P3_121).", "Magnetism: no moments.", "This is the lowest state found from seven collinear starts. With each relaxed and with the full k-points, the best magnetic state is antiferromagnetic, with moments of up to 3.1 μB, and lies 26 meV per Fe higher.", "Band gap (r²SCAN+D3): 0.42 eV, indirect, from a point near k = (0.29, 0, 0) to the zone-boundary point k = (0, 0.5, 0.5). The least direct gap is 0.90 eV, at a point near k = (0.2, 0, 0). Spin–orbit coupling, which is left out, may narrow or close this gap. In our tests on 257 tellurides, pooled over methods from PBE and r²SCAN to hybrids and G₀W₀, it took 0.2 eV off the gap in the median, and up to 0.6. Here k is in the reciprocal axes of the conventional cell."]}, "run_times": {"this_calculation": ["The learned potential PET-OMat, first guess at the structure, which DFT may not use (6 atoms): 9 s on 4 vCPUs (AMD EPYC).", "r²SCAN+D3 single point, 9 runs (6 atoms): from 8 s (90 k-points, light settings) to 31 s (240 k-points, spin-polarised, light settings) on 4 vCPUs (Intel Xeon), summing to 2.6 min.", "r²SCAN+D3 single point, 4 runs (spin-polarised): from 11 s (12 atoms, 120 k-points, light settings) to 35 s (12 atoms, 144 k-points, light settings) on 16 vCPUs (Intel Xeon), summing to 82 s.", "r²SCAN+D3 relaxation (6 atoms, 144 k-points, 6 steps): 13 s on 4 vCPUs (Intel Xeon).", "r²SCAN+D3 relaxation (6 atoms, 280 k-points, spin-polarised, 8 steps): 17 s on 16 vCPUs (AMD EPYC).", "r²SCAN+D3 single point with band energies, 2 runs (6 atoms, 200 k-points): 7 s (bands at 24 k-points) and 12 s (bands at 178 k-points) on 4 vCPUs (Intel Xeon).", "s-dftd3, D3 dispersion energies at several volumes (6 atoms): 1 s on 4 vCPUs (Intel Xeon).", "Together these used 40 vCPU-minutes."]}}